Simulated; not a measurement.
{"material": "amorphous SiO₂/largely crystalline HfO₂ with an oxide layer of Ac", "family": "dipole layers between amorphous silica and largely crystalline hafnia", "design": {"dopant": "Ac", "codopant": null, "share": 50}, "added_cations_1e14_per_cm2": {"Ac": 7.26}, "method": "Learned potentials made this structure. NEP89 quenched the two films, and PET-MAD relaxed them, and then, with every mass set to 25 u, melted the middle of the stack at 5000 K, held it at 3200 K for 4.5 ps, cooled it to 1400 K in 9 ps and then to 100 K, and relaxed it. r²SCAN at 500 eV (PAW, Γ point, dipole correction) then relaxed it for up to 12 steps, towards 0.12 eV/Å. Atoms tagged 0 stayed where the potentials put them, and those tagged 2 moved as one body. The undoped stacks' and crystalline oxides' values were calculated beforehand in the DFT code, with the same PAW files. A threshold shift is the vacuum step of a blank, which is the same stack with a layer of HfO₂, less this stack's.", "check_against_measurements": "This method missed its check: for six elements, differences between mean shifts were 0.32 V off, where 0.25 was allowed and predicting no change gives 0.44. That supports a large change's direction, and not its size. The other quantities are unchecked. No measured shift was compared for Ac.", "limits": "There is no silicon channel, gate metal or fixed charge, and the layer was put at the interface by hand. The potentials have no explicit long-range electrostatics. PET-MAD's energies favour large dipoles more than r²SCAN's do, so it probably exaggerates differences between layers. The slab's free faces can set its gap. The melt's height is fixed by an assumed volume for each oxide, which the added thickness mostly repeats.", "note": "This is one small glass. Its step scatters from glass to glass by 0.6 to 1.2 V, depending on the layer, so only the mean of many is a prediction. A state's shares are as the DFT code divides it among the atoms, and another division would give other shares.", "zero_of_the_shifts": "The blank only adds HfO₂ to HfO₂, which should shift nothing, yet its vacuum step lies 0.26 ± 0.05 V from that of the stack with no layer, for an unknown cause. So the zero of these shifts is unsure by about that much, and those from the blank were mostly more negative than the measured ones.", "threshold_shift_of_all_cells_V": {"mean": -0.705, "standard_error": 0.076, "cells": 128, "mean_from_the_stack_with_no_layer": -0.44}, "r2SCAN": {"vacuum_step_hafnia_less_silica_eV": -2.872, "slab_gap_eV": 2.692, "highest_filled_state_shares": {"Si": 0.03, "O": 0.92, "Hf": 0.0, "Ac": 0.05}, "lowest_empty_state_shares": {"Si": 0.0, "O": 0.41, "Hf": 0.59, "Ac": 0.01}, "threshold_shift_V": 1.911, "largest_force_left_eV_per_angstrom": 0.096, "dopants": {"Ac": {"effective_coordination_number": 5.31, "oxygen_bond_angstrom": 2.519, "share_of_its_oxygens_on_Si": 0.37, "share_of_its_oxygens_on_Hf": 0.63}}, "Si_O_Si_bridges": 43, "oxygens_on_one_Si": 10, "O_O_bonds": 0}, "structure_from_the_learned_potentials": {"cell_angstrom": [10.5, 10.5, 30.0], "elements": "Si O Si O O Si Si O Si O O O O Si O Si O O O O Si O Si O O Si Si Si O O O O Si O O Si O O O Si O O O Si O Si O O O O O O O Si Si O O O O O O O Si Si Si O Si O O Si O O Hf Hf Hf Hf Hf O O O Hf Hf O Hf Hf O O O O O O Hf O O O O O O Hf Hf O Hf O O O O O O Hf O O O Hf O Hf O Hf Hf O O O O O Hf O Hf O O O O O Hf Hf O Hf Hf O O O O O O O O Ac Ac O O O Ac O O Ac O Ac Ac Ac O O O O O O Ac", "tags": "11110010100100000000010111100001010100101010001010110011000111111111001122212222211122112112121211111212111212122212112122121212122112212111212211111111111111111111", "positions_angstrom": [[7.054, 4.76, 9.137], [2.52, 1.586, 12.14], [1.232, 0.583, 11.901], [10.262, 1.225, 11.869], [0.617, 8.298, 5.821], [5.634, 7.336, 8.502], [5.3, 3.932, 11.567], [6.863, 6.361, 8.952], [9.176, 5.158, 11.173], [8.092, 10.269, 7.898], [0.619, 5.64, 5.957], [5.217, 8.07, 9.872], [3.835, 1.949, 5.331], [0.667, 4.243, 6.787], [4.625, 6.351, 7.676], [8.202, 0.136, 6.303], [4.425, 3.103, 7.573], [7.179, 9.641, 5.491], [0.771, 4.534, 8.386], [8.822, 2.155, 8.532], [4.677, 1.736, 8.411], [5.808, 4.139, 10.035], [8.435, 2.931, 7.165], [2.835, 8.868, 9.376], [4.912, 2.326, 11.924], [2.941, 6.123, 11.604], [3.825, 1.293, 11.218], [1.352, 7.004, 6.417], [7.817, 1.752, 6.18], [5.42, 7.312, 5.33], [9.778, 3.491, 6.465], [10.472, 5.819, 10.439], [3.579, 0.453, 5.974], [8.121, 1.861, 12.991], [2.006, 3.444, 6.354], [3.926, 8.749, 10.552], [9.753, 10.49, 5.823], [1.272, 7.04, 8.051], [3.529, 7.668, 11.725], [5.799, 8.831, 5.896], [4.243, 10.208, 11.273], [2.869, 7.014, 5.869], [1.498, 0.232, 10.338], [7.788, 0.97, 8.946], [6.238, 1.427, 8.735], [0.658, 9.84, 6.319], [9.543, 4.096, 12.351], [2.009, 0.063, 5.764], [8.333, 4.416, 10.042], [0.725, 9.852, 7.928], [8.001, 0.667, 10.522], [8.416, 6.396, 11.858], [3.978, 0.544, 7.552], [3.627, 3.347, 6.177], [1.06, 2.432, 15.39], [1.383, 9.942, 13.061], [5.976, 8.555, 7.489], [4.214, 4.76, 5.578], [7.401, 4.099, 7.688], [0.84, 3.782, 16.301], [1.872, 6.051, 12.807], [3.781, 1.867, 9.736], [9.051, 3.106, 13.555], [1.073, 5.894, 9.231], [8.728, 0.656, 11.996], [6.264, 4.187, 12.814], [1.269, 9.407, 9.404], [8.242, 3.955, 14.691], [4.566, 9.791, 5.413], [4.319, 6.324, 6.073], [0.341, 8.437, 10.245], [2.451, 5.895, 10.08], [6.881, 4.528, 23.139], [9.468, 2.775, 24.237], [4.218, 9.777, 24.23], [4.276, 4.332, 18.162], [9.47, 9.774, 24.235], [8.321, 1.028, 24.662], [5.472, 6.276, 22.654], [2.75, 6.277, 22.85], [1.634, 4.528, 23.141], [1.042, 4.233, 18.286], [9.086, 7.191, 14.491], [2.877, 1.467, 19.744], [9.467, 6.273, 24.236], [5.512, 4.53, 24.613], [6.692, 8.328, 20.922], [1.2, 7.382, 20.135], [0.262, 8.03, 24.603], [8.814, 8.078, 19.153], [5.844, 3.052, 18.594], [1.634, 8.028, 23.133], [8.496, 10.33, 17.655], [8.32, 4.528, 24.665], [6.753, 8.669, 16.259], [0.261, 4.523, 24.611], [10.416, 2.529, 14.255], [1.449, 1.311, 21.018], [2.522, 8.148, 18.911], [6.352, 0.014, 16.861], [4.579, 1.348, 20.62], [6.883, 8.023, 23.135], [7.28, 6.025, 16.461], [2.747, 2.78, 22.853], [6.971, 0.806, 21.01], [6.917, 1.755, 16.13], [6.776, 4.724, 21.021], [0.223, 2.77, 22.655], [6.333, 2.749, 20.474], [8.002, 6.274, 22.843], [4.092, 7.874, 20.354], [5.469, 2.786, 22.654], [6.885, 1.028, 23.135], [2.747, 9.778, 22.842], [7.987, 9.72, 19.777], [5.51, 1.029, 24.602], [10.086, 2.342, 20.589], [5.035, 9.724, 20.582], [8.321, 8.02, 24.662], [4.739, 6.761, 14.976], [7.997, 2.779, 22.848], [3.071, 8.031, 24.66], [9.661, 0.338, 19.964], [4.218, 2.779, 24.24], [0.301, 2.223, 18.634], [1.632, 1.027, 23.136], [1.053, 9.266, 17.834], [3.071, 1.026, 24.661], [3.773, 8.087, 17.285], [0.22, 9.779, 22.65], [5.512, 8.028, 24.606], [5.523, 7.159, 16.714], [10.368, 0.347, 17.977], [3.07, 4.531, 24.67], [4.22, 6.278, 24.239], [5.252, 6.13, 20.548], [5.47, 9.773, 22.647], [8.311, 2.897, 19.865], [0.558, 4.156, 20.328], [5.44, 6.064, 18.517], [0.227, 6.273, 22.656], [2.521, 5.544, 17.911], [0.261, 1.022, 24.609], [7.994, 9.775, 22.853], [5.085, 2.43, 14.622], [9.42, 7.527, 16.665], [3.188, 10.039, 19.405], [8.69, 9.707, 12.641], [2.593, 2.399, 14.916], [9.635, 6.276, 20.425], [4.672, 0.26, 15.843], [1.312, 7.648, 15.431], [7.088, 6.2, 13.845], [6.109, 10.015, 18.856], [2.435, 9.705, 15.358], [2.517, 5.695, 15.086], [10.322, 7.949, 12.514], [0.746, 1.007, 16.21], [9.875, 5.362, 18.053], [4.169, 4.569, 20.295], [2.823, 2.901, 18.373], [4.041, 4.939, 11.862], [4.755, 4.242, 16.226], [7.884, 3.807, 17.098]]}, "structure_after_r2SCAN": {"cell_angstrom": [10.5, 10.5, 30.0], "elements": "Si O Si O O Si Si O Si O O O O Si O Si O O O O Si O Si O O Si Si Si O O O O Si O O Si O O O Si O O O Si O Si O O O O O O O Si Si O O O O O O O Si Si Si O Si O O Si O O Hf Hf Hf Hf Hf O O O Hf Hf O Hf Hf O O O O O O Hf O O O O O O Hf Hf O Hf O O O O O O Hf O O O Hf O Hf O Hf Hf O O O O O Hf O Hf O O O O O Hf Hf O Hf Hf O O O O O O O O Ac Ac O O O Ac O O Ac O Ac Ac Ac O O O O O O Ac", "tags": "11110010100100000000010111100001010100101010001010110011000111111111001122212222211122112112121211111212111212122212112122121212122112212111212211111111111111111111", "positions_angstrom": [[7.048, 4.764, 9.126], [2.538, 1.687, 12.111], [1.227, 0.719, 11.846], [10.274, 1.397, 11.81], [0.617, 8.298, 5.821], [5.634, 7.336, 8.502], [5.277, 3.992, 11.514], [6.863, 6.361, 8.952], [9.147, 5.301, 11.116], [8.092, 10.269, 7.898], [0.619, 5.64, 5.957], [5.22, 8.088, 9.867], [3.835, 1.949, 5.331], [0.667, 4.243, 6.787], [4.625, 6.351, 7.676], [8.202, 0.136, 6.303], [4.425, 3.103, 7.573], [7.179, 9.641, 5.491], [0.771, 4.534, 8.386], [8.822, 2.155, 8.532], [4.677, 1.736, 8.411], [5.77, 4.164, 9.98], [8.435, 2.931, 7.165], [2.84, 8.94, 9.359], [4.934, 2.387, 11.901], [2.909, 6.163, 11.566], [3.84, 1.344, 11.214], [1.352, 7.004, 6.417], [7.817, 1.752, 6.18], [5.42, 7.312, 5.33], [9.778, 3.491, 6.465], [10.447, 5.918, 10.373], [3.579, 0.453, 5.974], [8.116, 2.076, 12.908], [2.006, 3.444, 6.354], [3.927, 8.795, 10.528], [9.753, 10.49, 5.823], [1.272, 7.04, 8.051], [3.514, 7.702, 11.676], [5.799, 8.831, 5.896], [4.26, 10.251, 11.258], [2.869, 7.014, 5.869], [1.509, 0.349, 10.29], [7.788, 0.97, 8.946], [6.238, 1.427, 8.735], [0.658, 9.84, 6.319], [9.56, 4.306, 12.329], [2.009, 0.063, 5.764], [8.312, 4.448, 10.054], [0.725, 9.852, 7.928], [8.006, 0.708, 10.526], [8.368, 6.56, 11.724], [3.978, 0.544, 7.552], [3.627, 3.347, 6.177], [1.014, 2.766, 15.338], [1.371, 10.094, 13.012], [5.976, 8.555, 7.489], [4.214, 4.76, 5.578], [7.401, 4.099, 7.688], [0.758, 4.11, 16.268], [1.828, 6.128, 12.749], [3.784, 1.898, 9.727], [8.994, 3.336, 13.501], [1.071, 5.901, 9.21], [8.745, 0.822, 11.996], [6.242, 4.329, 12.734], [1.279, 9.49, 9.409], [8.155, 4.203, 14.595], [4.566, 9.791, 5.413], [4.319, 6.324, 6.073], [0.346, 8.55, 10.257], [2.452, 5.897, 10.045], [6.868, 5.041, 23.07], [9.455, 3.288, 24.169], [4.205, 10.29, 24.162], [4.264, 4.801, 18.1], [9.457, 10.287, 24.166], [8.308, 1.541, 24.594], [5.458, 6.789, 22.586], [2.737, 6.79, 22.782], [1.621, 5.041, 23.073], [1.023, 4.653, 18.215], [8.971, 7.333, 14.403], [2.846, 1.912, 19.657], [9.454, 6.786, 24.168], [5.499, 5.044, 24.545], [6.686, 8.825, 20.885], [1.23, 7.883, 20.22], [0.248, 8.543, 24.535], [8.796, 8.546, 19.108], [5.855, 3.534, 18.52], [1.621, 8.541, 23.065], [8.477, 10.795, 17.627], [8.307, 5.041, 24.597], [6.762, 9.05, 16.223], [0.248, 5.036, 24.543], [10.332, 2.757, 14.248], [1.458, 1.783, 20.987], [2.499, 8.578, 18.88], [6.325, 0.397, 16.798], [4.54, 1.836, 20.549], [6.87, 8.536, 23.067], [7.167, 6.369, 16.369], [2.734, 3.293, 22.785], [6.943, 1.315, 20.947], [6.865, 2.142, 16.114], [6.812, 5.236, 20.969], [0.21, 3.283, 22.587], [6.308, 3.263, 20.391], [7.989, 6.787, 22.775], [4.104, 8.352, 20.31], [5.455, 3.299, 22.586], [6.871, 1.541, 23.067], [2.734, 10.291, 22.774], [7.974, 10.19, 19.681], [5.497, 1.542, 24.534], [10.086, 2.795, 20.506], [5.014, 10.216, 20.5], [8.308, 8.534, 24.594], [4.667, 7.247, 14.852], [7.984, 3.292, 22.78], [3.058, 8.544, 24.592], [9.649, 0.795, 19.931], [4.205, 3.292, 24.172], [0.357, 2.616, 18.608], [1.619, 1.54, 23.068], [1.042, 9.651, 17.818], [3.058, 1.539, 24.593], [3.723, 8.467, 17.242], [0.207, 10.292, 22.581], [5.498, 8.541, 24.538], [5.487, 7.558, 16.579], [10.376, 0.736, 17.942], [3.057, 5.044, 24.602], [4.206, 6.791, 24.171], [5.266, 6.625, 20.454], [5.457, 10.286, 22.579], [8.317, 3.391, 19.829], [0.566, 4.605, 20.264], [5.42, 6.54, 18.459], [0.214, 6.786, 22.588], [2.492, 5.975, 17.922], [0.248, 1.536, 24.541], [7.981, 10.288, 22.785], [5.044, 2.776, 14.575], [9.29, 7.938, 16.508], [3.178, 10.491, 19.345], [8.721, 9.918, 12.724], [2.535, 2.817, 14.84], [9.605, 6.712, 20.333], [4.647, 0.611, 15.799], [1.18, 7.943, 15.337], [6.971, 6.456, 13.665], [6.07, 10.471, 18.798], [2.422, 9.957, 15.334], [2.491, 5.977, 15.043], [10.341, 8.073, 12.526], [0.751, 1.366, 16.205], [9.875, 5.807, 18.0], [4.235, 5.018, 20.276], [2.843, 3.353, 18.316], [4.001, 4.972, 11.842], [4.615, 4.728, 16.164], [7.926, 4.186, 16.992]]}, "run_times": ["melt and quench of 2 cells with the learned potential PET-MAD, 64 runs (164 atoms): 2,915 to 5,634 s each on 4 vCPUs (AMD EPYC, Intel Xeon).", "r²SCAN relaxation, 128 runs (164 atoms): 361 to 2,056 s each on 16 vCPUs (AMD EPYC, Intel Xeon).", "HSE06 single point, 4 runs (164 atoms): 862 to 1,192 s each on 16 vCPUs (AMD EPYC)."]}